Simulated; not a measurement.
{"formula": "Mg2VO3(PO4)", "space_group": "Cm", "property": "electric field gradients and quadrupole couplings", "method": {"name": "r²SCAN", "program": "dft", "known_error": "In our tests on 74 crystals, 83 quadrupole couplings of various elements lay typically 10% from the measured ones, and within 25% four times in five, though small ones can be far off."}, "notes": ["The gradients are for atoms at rest. Vzz is the tensor's principal value of largest size. A coupling is the size of eQVzz/h, for the isotope's tabulated quadrupole moment Q (Stone, IAEA, INDC(NDS)-0833, 2021). A site's number counts its element's sites in the structure's order.", "The remaining notes are on the crystal's structure and ground state.", "In our tests on thirteen oxides of pentavalent V, the gap in r²SCAN was from 13% narrower than the measured one to 30% wider, and more often wider."], "caution": "Some of these results are doubtful; see the notes after them.", "structure": {"cell": {"a": 6.391, "b": 8.445, "c": 4.736, "beta": 103.15}, "sites": [["Mg", "4b", 0, 0.1893, 0], ["V", "2a", 0.2606, 0, 0.5975], ["P", "2a", 0.7276, 0, 0.4051], ["O", "2a", 0.1166, 0, 0.2489], ["O", "2a", 0.5243, 0, 0.5332], ["O", "2a", 0.9124, 0, 0.6813], ["O", "4b", 0.227, 0.3504, 0.2229], ["O", "4b", 0.2613, 0.169, 0.7904]], "relaxed_in": "r²SCAN", "starting_structure": "a calculated one from the Open Quantum Materials Database"}, "values": {"sites": {"Mg": {"Vzz_1e21_V_per_m2": -1.53, "asymmetry": 0.61, "isotope": "25Mg", "quadrupole_coupling_size_MHz": 7.38, "highest_NQR_line_MHz": 2.08}, "V": {"Vzz_1e21_V_per_m2": 8.79, "asymmetry": 0.35, "Vzz_axis": "along a (towards a neighbouring O)", "isotope": "51V", "quadrupole_coupling_size_MHz": 11.1, "highest_NQR_line_MHz": 2.34}, "P": {"Vzz_1e21_V_per_m2": 3.82, "asymmetry": 0.19}, "O1": {"Vzz_1e21_V_per_m2": 2.68, "asymmetry": 0.09, "isotope": "17O", "quadrupole_coupling_size_MHz": 1.66, "highest_NQR_line_MHz": 0.497}, "O2": {"Vzz_1e21_V_per_m2": 10.2, "asymmetry": 0.08, "isotope": "17O", "quadrupole_coupling_size_MHz": 6.32, "highest_NQR_line_MHz": 1.89}, "O3": {"Vzz_1e21_V_per_m2": 8.89, "asymmetry": 0.13, "isotope": "17O", "quadrupole_coupling_size_MHz": 5.5, "highest_NQR_line_MHz": 1.65}, "O4": {"Vzz_1e21_V_per_m2": 8.97, "asymmetry": 0.46, "isotope": "17O", "quadrupole_coupling_size_MHz": 5.55, "highest_NQR_line_MHz": 1.6}, "O5": {"Vzz_1e21_V_per_m2": -2.81, "asymmetry": 0.85, "isotope": "17O", "quadrupole_coupling_size_MHz": 1.74, "highest_NQR_line_MHz": 0.472}}}, "ground_state": {"method": "r²SCAN", "program": "dft", "energy_above_hull_meV_per_atom": 8, "magnetic_order": "none"}, "notes_on_the_results": {"notes": ["By Löwdin's projections, V's d orbitals hold 3.21 electrons, and dxy + dx²−y² − (dxz + dyz)/2 − dz² is +0.24, with z along the axis of Vzz. These counts move charge from anions to cations, so they compare only between sites with like neighbours, and to about 0.03 electron. A positive imbalance makes Vzz more positive, but uneven p orbitals, which aren't counted, often outweigh it.", "Where the asymmetry is near 1, Vzz's sign and axis say little."]}, "run_times": {"this_property": ["r²SCAN single point with electric field gradients (11 atoms, 324 k-points): 24 s on 4 vCPUs (AMD EPYC).", "r²SCAN single point (11 atoms, 324 k-points): 36 s on 4 vCPUs (AMD EPYC).", "Together these used 4.0 vCPU-minutes."]}}